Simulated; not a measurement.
{"formula": "Cu2CdGeTe4", "space_group": "I-42m", "property": "core-level binding energy in X-ray photoemission", "of": {"line": "Te 3d5/2"}, "method": {"name": "HSE06 without the valence electrons' spin–orbit coupling, with a core electron taken out of one atom in a supercell of 64 atoms, and the valence electrons relaxed (ΔSCF)", "program": "dft", "known_error": "In our tests without moments, this calculation in HSE06 put 15 measured lines of elements past Ti too low by 0.4 to 2.8 eV, so only differences between one element's crystals should be set against measurements."}, "notes": ["The hole leaves the supercell charged. The DFT code adds 0.11 eV for its periodic images, with the electrons' permittivity of 14.5 to 16.5 that it gives in r²SCAN.", "Counted from the valence band's top, an energy tells as much of that top as of the atom's charge, and a spectrum that is counted from the Fermi level would lie higher.", "If the valence band's top is mainly of the p states of Te, spin–orbit coupling would raise it, and the energy with it, by tenths of an eV.", "The energies are the calculation's own, with no measured line to set their scale. In the supercell, the DFT code's search for a lower state of the electrons was off. Satellites, vibrations and surfaces are left out.", "The remaining notes are on the crystal's structure and ground state.", "r²SCAN+rVV10 puts Cu's and Ag's filled d levels too high, so such a compound's gap is typically 0.6 to 1.1 eV too narrow, and can close.", "With spin–orbit coupling a gap in r²SCAN+rVV10 is usually too narrow, so it needn't be nearer the real one than the gap without."], "values": {"binding_energy_from_the_valence_band_top_eV": 569.61, "counted_from": "the valence band's top"}, "structure": {"cell": {"a": 6.151, "c": 11.914}, "sites": [["Cu", "4d", 0, 0.5, 0.25], ["Cd", "2a", 0, 0, 0], ["Ge", "2b", 0, 0, 0.5], ["Te", "8i", 0.2359, 0.2359, 0.3623]], "relaxed_in": "r²SCAN+rVV10", "starting_structure": "a calculated one from the Materials Project"}, "ground_state": {"method": "r²SCAN+rVV10", "program": "dft", "energy_above_hull_meV_per_atom": 13, "magnetic_order": "none"}, "notes_on_the_results": {"notes": ["The same calculation in plain r²SCAN gives 572.64 eV. Part of that difference is the core's own, and alike in all of the element's crystals."]}, "run_times": {"this_property": ["HSE06 single point (8 atoms, 72 k-points): 33 s on 16 vCPUs (AMD EPYC).", "r²SCAN DFPT permittivity and Born charges with their ground state (8 atoms, 147 k-points, 10×10×10 k-mesh for the density and further k-points of its own for the field's response): 66 s on 16 vCPUs (AMD EPYC).", "pydefect, image-charge correction: 2 s on 4 vCPUs (AMD EPYC).", "HSE06 ΔSCF core-level binding energy from a ground state and a spin-polarised core-hole run (64 atoms, 9 k-points): 88 min on 32 vCPUs (AMD EPYC).", "r²SCAN+rVV10 single point (8 atoms, 72 k-points): 7 s on 4 vCPUs (AMD EPYC).", "r²SCAN single point (8 atoms, 72 k-points): 6 s on 4 vCPUs (AMD EPYC).", "r²SCAN ΔSCF core-level binding energy from a ground state and a spin-polarised core-hole run (64 atoms, 9 k-points): 5.4 min on 16 vCPUs (AMD EPYC).", "Together these used 49 vCPU-hours."]}}